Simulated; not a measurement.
{"material": "amorphous SiO₂/largely crystalline HfO₂ with an oxide layer of 75% Ge and 25% Mg", "family": "dipole layers between amorphous silica and largely crystalline hafnia", "design": {"dopant": "Mg", "codopant": "Ge", "share": 75}, "added_cations_1e14_per_cm2": {"Ge": 5.44, "Mg": 1.81}, "method": "Learned potentials made this structure. NEP89 quenched the two films, and PET-MAD relaxed them, and then, with every mass set to 25 u, melted the middle of the stack at 5000 K, held it at 3200 K for 4.5 ps, cooled it to 1400 K in 9 ps and then to 100 K, and relaxed it. r²SCAN at 500 eV (PAW, Γ point, dipole correction) then relaxed it for up to 12 steps, towards 0.12 eV/Å. Atoms tagged 0 stayed where the potentials put them, and those tagged 2 moved as one body. The undoped stacks' and crystalline oxides' values were calculated beforehand in the DFT code, with the same PAW files. A threshold shift is the vacuum step of a blank, which is the same stack with a layer of HfO₂, less this stack's.", "check_against_measurements": "This method missed its check: for six elements, differences between mean shifts were 0.32 V off, where 0.25 was allowed and predicting no change gives 0.44. That supports a large change's direction, and not its size. The other quantities are unchecked. No measured shift was compared for Ge.", "limits": "There is no silicon channel, gate metal or fixed charge, and the layer was put at the interface by hand. The potentials have no explicit long-range electrostatics. PET-MAD's energies favour large dipoles more than r²SCAN's do, so it probably exaggerates differences between layers. The slab's free faces can set its gap. The melt's height is fixed by an assumed volume for each oxide, which the added thickness mostly repeats.", "note": "This is one small glass. Its step scatters from glass to glass by 0.6 to 1.2 V, depending on the layer, so only the mean of many is a prediction. A state's shares are as the DFT code divides it among the atoms, and another division would give other shares.", "zero_of_the_shifts": "The blank only adds HfO₂ to HfO₂, which should shift nothing, yet its vacuum step lies 0.26 ± 0.05 V from that of the stack with no layer, for an unknown cause. So the zero of these shifts is unsure by about that much, and those from the blank were mostly more negative than the measured ones. This layer's mean shift is negative from the blank and positive from the stack with no layer, so the calculation doesn't show which way it moves a threshold.", "threshold_shift_of_all_cells_V": {"mean": -0.193, "standard_error": 0.07, "cells": 127, "mean_from_the_stack_with_no_layer": 0.063}, "r2SCAN": {"vacuum_step_hafnia_less_silica_eV": 0.344, "slab_gap_eV": 3.27, "highest_filled_state_shares": {"Si": 0.0, "O": 0.95, "Hf": 0.05, "Ge": 0.0, "Mg": 0.0}, "lowest_empty_state_shares": {"Si": 0.07, "O": 0.62, "Hf": 0.03, "Ge": 0.2, "Mg": 0.09}, "threshold_shift_V": -1.888, "largest_force_left_eV_per_angstrom": 0.081, "dopants": {"Ge": {"effective_coordination_number": 3.95, "oxygen_bond_angstrom": 1.757, "share_of_its_oxygens_on_Si": 0.3, "share_of_its_oxygens_on_Hf": 0.45}, "Mg": {"effective_coordination_number": 3.09, "oxygen_bond_angstrom": 1.943, "share_of_its_oxygens_on_Si": 0.5, "share_of_its_oxygens_on_Hf": 0.17}}, "Si_O_Si_bridges": 43, "oxygens_on_one_Si": 9, "O_O_bonds": 0}, "structure_from_the_learned_potentials": {"cell_angstrom": [10.5, 10.5, 29.0], "elements": "Si O Si Si Si O O O O Si O O Si O O O O O Si O O Si O O Si Si O Si O Si O O O O Si O O Si O Si O O O Si Si O Si Si Si O Si O O O Si O O O O O O O O Si O O O O O Si O O Hf O Hf O O O O O O Hf O O O Hf Hf O Hf O O Hf Hf Hf O O Hf O Hf O O Hf Hf Hf O Hf O O O Hf O O Hf Hf Hf O O O O O O Hf O O Hf O O O O O O O O O O Hf O O Hf Hf O O O O O O O Ge Ge Mg O O Ge Ge Mg O O O Ge O O O Ge O O O", "tags": "0000100111000100000111001101100111011011100001101100001110011011110010002212121222122121222221112111211221222211221221211221112222211111121111111111111111111111111111", "positions_angstrom": [[8.664, 9.329, 6.344], [10.185, 8.838, 6.283], [7.684, 6.596, 6.197], [7.259, 2.282, 8.623], [7.792, 8.722, 11.736], [2.057, 10.131, 6.265], [5.978, 1.662, 7.83], [1.012, 8.441, 13.044], [0.931, 4.733, 15.525], [2.731, 2.338, 9.232], [9.453, 3.037, 5.35], [3.985, 9.291, 7.74], [4.941, 5.082, 6.37], [9.928, 9.992, 9.806], [10.035, 4.465, 7.6], [1.264, 8.725, 8.329], [8.048, 9.364, 7.864], [1.68, 3.224, 8.397], [7.469, 8.053, 8.664], [4.359, 6.822, 12.59], [3.549, 7.386, 9.671], [1.947, 9.597, 12.374], [6.226, 5.941, 5.854], [8.746, 0.332, 5.734], [5.21, 4.295, 9.263], [5.839, 6.933, 13.231], [8.416, 2.32, 7.508], [9.029, 0.602, 10.605], [4.118, 3.127, 9.418], [5.539, 1.998, 6.284], [4.389, 0.881, 6.013], [10.326, 6.052, 12.449], [0.255, 7.476, 10.353], [7.89, 1.378, 9.788], [3.386, 0.126, 7.055], [2.114, 2.018, 10.694], [0.305, 4.89, 10.01], [2.026, 5.938, 6.218], [8.139, 10.289, 11.7], [4.935, 9.772, 11.919], [6.723, 3.686, 9.243], [6.88, 1.986, 5.361], [7.811, 8.13, 5.596], [4.512, 8.522, 9.042], [0.859, 4.606, 8.514], [10.045, 1.658, 11.264], [1.03, 1.888, 11.895], [1.22, 8.806, 6.708], [0.675, 6.069, 11.043], [5.058, 5.194, 10.594], [9.922, 4.499, 5.971], [8.8, 5.603, 5.575], [1.813, 5.718, 7.819], [5.887, 7.891, 8.523], [10.214, 7.486, 13.311], [0.929, 3.228, 12.808], [5.519, 0.635, 12.367], [4.932, 5.23, 7.974], [3.539, 5.602, 5.752], [1.816, 9.505, 10.759], [1.437, 0.577, 12.791], [0.9, 5.006, 5.454], [4.874, 9.506, 10.321], [0.667, 8.937, 9.785], [7.809, 8.076, 10.256], [8.842, 8.123, 12.757], [4.967, 3.49, 6.06], [1.839, 7.519, 5.965], [9.993, 7.193, 14.849], [8.409, 1.913, 5.937], [7.998, 6.759, 7.812], [3.024, 1.074, 8.298], [6.357, 5.305, 22.124], [7.469, 3.555, 21.833], [4.784, 0.037, 19.612], [10.19, 0.052, 21.636], [8.726, 3.784, 17.75], [7.799, 1.806, 23.647], [8.921, 1.938, 19.547], [4.99, 1.802, 23.599], [10.189, 3.548, 21.632], [3.693, 0.052, 23.222], [5.434, 7.185, 17.824], [2.221, 0.051, 21.83], [7.47, 0.057, 21.834], [9.622, 5.781, 16.139], [1.105, 1.802, 22.113], [6.027, 5.333, 19.988], [1.107, 8.802, 22.115], [2.549, 8.803, 23.645], [2.548, 1.805, 23.638], [8.945, 3.552, 23.22], [1.107, 5.301, 22.114], [10.082, 3.661, 19.491], [0.849, 1.801, 20.069], [3.392, 6.087, 16.25], [6.358, 8.806, 22.122], [2.32, 7.0, 18.747], [0.237, 7.069, 19.502], [8.924, 5.402, 19.722], [4.941, 0.055, 21.639], [4.202, 7.078, 19.55], [2.225, 5.229, 17.665], [8.944, 0.054, 23.222], [7.801, 5.303, 23.65], [1.874, 1.67, 18.322], [10.243, 1.803, 23.592], [4.991, 5.304, 23.598], [2.219, 7.052, 21.832], [6.355, 1.805, 22.123], [8.099, 10.445, 18.336], [2.824, 2.758, 14.622], [3.693, 7.051, 23.224], [3.691, 3.552, 23.222], [9.889, 10.408, 19.468], [10.188, 7.051, 21.632], [4.991, 8.802, 23.595], [4.081, 8.945, 15.996], [2.548, 5.302, 23.644], [6.269, 8.864, 19.818], [6.172, 1.781, 19.963], [8.947, 7.052, 23.223], [7.801, 8.808, 23.649], [3.612, 5.034, 19.201], [4.761, 3.426, 19.446], [3.658, 8.983, 19.576], [4.94, 7.052, 21.639], [10.243, 5.3, 23.588], [4.94, 3.552, 21.64], [2.22, 3.554, 21.827], [10.243, 8.797, 23.591], [10.387, 2.157, 15.106], [0.824, 8.908, 20.078], [9.168, 8.315, 18.969], [3.564, 1.699, 19.537], [7.379, 8.584, 18.108], [0.953, 5.193, 20.064], [7.469, 7.056, 21.839], [7.48, 1.894, 18.166], [7.414, 5.201, 18.499], [5.034, 1.161, 15.239], [7.875, 2.61, 13.443], [8.008, 6.616, 17.184], [0.314, 6.13, 17.64], [1.039, 3.469, 18.028], [6.227, 8.544, 12.44], [2.861, 0.753, 16.763], [3.643, 2.083, 16.012], [5.311, 10.175, 16.269], [6.362, 1.479, 13.8], [5.713, 6.98, 14.824], [7.658, 1.764, 16.055], [4.629, 7.275, 16.201], [3.813, 6.314, 11.028], [8.111, 4.55, 13.059], [6.193, 3.563, 18.05], [0.478, 0.331, 17.96], [8.681, 4.453, 14.942], [1.149, 3.296, 14.58], [3.57, 3.263, 17.329], [6.962, 5.974, 12.71], [6.771, 9.232, 16.233], [8.708, 2.668, 15.042], [3.534, 9.393, 12.661], [5.548, 0.534, 17.784], [2.217, 5.807, 11.417]]}, "structure_after_r2SCAN": {"cell_angstrom": [10.5, 10.5, 29.0], "elements": "Si O Si Si Si O O O O Si O O Si O O O O O Si O O Si O O Si Si O Si O Si O O O O Si O O Si O Si O O O Si Si O Si Si Si O Si O O O Si O O O O O O O O Si O O O O O Si O O Hf O Hf O O O O O O Hf O O O Hf Hf O Hf O O Hf Hf Hf O O Hf O Hf O O Hf Hf Hf O Hf O O O Hf O O Hf Hf Hf O O O O O O Hf O O Hf O O O O O O O O O O Hf O O Hf Hf O O O O O O O Ge Ge Mg O O Ge Ge Mg O O O Ge O O O Ge O O O", "tags": "0000100111000100000111001101100111011011100001101100001110011011110010002212121222122121222221112111211221222211221221211221112222211111121111111111111111111111111111", "positions_angstrom": [[8.664, 9.329, 6.344], [10.185, 8.838, 6.283], [7.684, 6.596, 6.197], [7.259, 2.282, 8.623], [7.885, 8.791, 11.719], [2.057, 10.131, 6.265], [5.978, 1.662, 7.83], [1.136, 8.457, 12.975], [1.273, 4.906, 15.351], [2.757, 2.348, 9.217], [9.453, 3.037, 5.35], [3.985, 9.291, 7.74], [4.941, 5.082, 6.37], [9.978, 10.039, 9.797], [10.035, 4.465, 7.6], [1.264, 8.725, 8.329], [8.048, 9.364, 7.864], [1.68, 3.224, 8.397], [7.469, 8.053, 8.664], [4.484, 6.885, 12.594], [3.569, 7.392, 9.694], [2.036, 9.652, 12.344], [6.226, 5.941, 5.854], [8.746, 0.332, 5.734], [5.221, 4.308, 9.268], [6.0, 7.033, 13.161], [8.416, 2.32, 7.508], [9.105, 0.669, 10.598], [4.144, 3.129, 9.374], [5.539, 1.998, 6.284], [4.389, 0.881, 6.013], [10.336, 6.097, 12.443], [0.302, 7.513, 10.363], [7.933, 1.412, 9.784], [3.386, 0.126, 7.055], [2.197, 1.993, 10.672], [0.351, 4.933, 10.012], [2.026, 5.938, 6.218], [8.224, 10.367, 11.703], [5.016, 9.852, 11.852], [6.732, 3.698, 9.218], [6.88, 1.986, 5.361], [7.811, 8.13, 5.596], [4.512, 8.522, 9.042], [0.859, 4.606, 8.514], [10.13, 1.734, 11.224], [1.116, 1.934, 11.878], [1.22, 8.806, 6.708], [0.718, 6.109, 11.057], [5.051, 5.19, 10.6], [9.922, 4.499, 5.971], [8.8, 5.603, 5.575], [1.813, 5.718, 7.819], [5.887, 7.891, 8.523], [10.313, 7.564, 13.321], [1.128, 3.318, 12.708], [5.609, 0.738, 12.204], [4.932, 5.23, 7.974], [3.539, 5.602, 5.752], [1.883, 9.557, 10.724], [1.486, 0.614, 12.769], [0.9, 5.006, 5.454], [4.913, 9.538, 10.267], [0.708, 8.974, 9.797], [7.858, 8.135, 10.236], [8.963, 8.218, 12.718], [4.967, 3.49, 6.06], [1.839, 7.519, 5.965], [10.144, 7.305, 14.848], [8.409, 1.913, 5.937], [7.998, 6.759, 7.812], [3.024, 1.074, 8.298], [6.912, 5.605, 22.047], [8.024, 3.855, 21.757], [5.294, 0.302, 19.551], [10.745, 0.352, 21.559], [9.297, 4.23, 17.57], [8.354, 2.106, 23.571], [9.433, 2.272, 19.403], [5.546, 2.102, 23.523], [10.744, 3.848, 21.555], [4.248, 0.352, 23.146], [5.857, 7.486, 17.74], [2.776, 0.351, 21.754], [8.025, 0.357, 21.758], [10.028, 5.831, 16.193], [1.66, 2.102, 22.036], [6.492, 5.662, 19.929], [1.662, 9.102, 22.039], [3.104, 9.103, 23.569], [3.103, 2.105, 23.562], [9.5, 3.852, 23.144], [1.662, 5.601, 22.037], [10.611, 3.959, 19.426], [1.382, 2.107, 19.982], [3.774, 6.378, 16.165], [6.913, 9.106, 22.045], [2.854, 7.292, 18.682], [0.789, 7.394, 19.404], [9.396, 5.616, 19.728], [5.496, 0.355, 21.563], [4.714, 7.347, 19.507], [2.712, 5.497, 17.63], [9.499, 0.354, 23.146], [8.356, 5.603, 23.573], [2.399, 1.969, 18.24], [10.798, 2.103, 23.516], [5.546, 5.604, 23.522], [2.774, 7.352, 21.755], [6.91, 2.105, 22.046], [8.648, 10.717, 18.234], [3.092, 2.832, 14.475], [4.248, 7.351, 23.147], [4.246, 3.852, 23.146], [10.428, 10.69, 19.382], [10.743, 7.351, 21.555], [5.546, 9.102, 23.519], [4.548, 9.226, 15.869], [3.103, 5.602, 23.568], [6.81, 9.166, 19.718], [6.694, 2.034, 19.895], [9.502, 7.352, 23.147], [8.356, 9.108, 23.573], [4.115, 5.273, 19.112], [5.295, 3.714, 19.439], [4.181, 9.249, 19.59], [5.495, 7.353, 21.562], [10.798, 5.6, 23.512], [5.495, 3.852, 21.564], [2.775, 3.854, 21.751], [10.798, 9.098, 23.515], [10.643, 2.324, 14.985], [1.364, 9.22, 19.992], [9.701, 8.608, 18.89], [4.102, 2.001, 19.435], [7.9, 8.871, 18.006], [1.486, 5.492, 19.956], [8.024, 7.356, 21.762], [7.944, 2.117, 18.105], [7.91, 5.494, 18.488], [5.468, 1.419, 15.098], [8.105, 2.834, 13.328], [8.472, 6.9, 17.193], [0.829, 6.424, 17.544], [1.528, 3.742, 17.921], [6.31, 8.656, 12.381], [3.413, 0.981, 16.724], [4.049, 2.321, 15.859], [5.773, 10.458, 16.18], [6.587, 1.673, 13.486], [6.041, 7.153, 14.743], [8.031, 2.044, 16.047], [5.022, 7.551, 16.149], [3.859, 6.35, 11.077], [8.44, 4.845, 12.987], [6.723, 3.845, 18.043], [1.004, 0.626, 17.878], [8.999, 4.663, 14.835], [1.433, 3.43, 14.48], [4.016, 3.554, 17.109], [7.105, 6.114, 12.533], [7.228, 9.504, 16.132], [8.975, 2.891, 14.911], [3.629, 9.479, 12.611], [6.052, 0.788, 17.706], [2.255, 5.867, 11.46]]}, "run_times": ["melt and quench of 2 cells with the learned potential PET-MAD, 64 runs (166 atoms): 1,960 to 6,501 s each on 4 vCPUs (AMD EPYC, Intel Xeon).", "r²SCAN relaxation, 128 runs (166 atoms): 92 to 930 s each on 16 vCPUs (AMD EPYC, Intel Xeon).", "HSE06 single point, 4 runs (166 atoms): 463 to 975 s each on 16 vCPUs (AMD EPYC, Intel Xeon)."]}